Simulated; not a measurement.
{"formula": "MgTa2O6", "space_group": "P4_2/mnm", "property": "relaxed structure and ground state", "method": {"name": "r²SCAN+D4", "program": "dft", "in_general": "The crystal is relaxed with density functional theory in a plane-wave PAW code, using r²SCAN+D4, with spin. That is r²SCAN, a meta-GGA functional, with the D4 correction for dispersion forces. DFT starts from a learned potential's guess (PET-MAD or PET-OMat) where that lies near the starting structure, and from the starting structure too where the guess goes far. A few collinear magnetic orders are tried wherever a moment survives, and the relaxation keeps the starting symmetry unless such an order lowers it. All this is at 0 K, for perfectly ordered crystals, without zero-point energy, spin–orbit coupling or a Hubbard U. D4 adds an attraction between pairs of atoms, whose strength goes by their elements, their numbers of neighbours and their estimated charges, and a term for triples. For many elements the pairs' strength can change abruptly with the number of neighbours, which put steps of up to 40 meV per atom in the energies of their measured crystals as we scaled the cells. Such steps turned up with Be, Na, Mg, K, Ca, Cr, Mn, Fe, Co, Ni, Rb, Sr, Tc, Ru, Pd, In, Sn, Cs, Ba, Eu, Re, Os, Tl and Pb, though seldom with some of them. Smaller ones, of up to about 7 meV per atom, also turned up with some of the other elements, most often Mo and W."}, "notes": ["The dispersion term of r²SCAN+D4 can change abruptly with an atom's number of neighbours. As we scaled measured crystals' cells, this put steps of up to 29 meV per atom in the energies of some with Mg. We didn't check this crystal or its elements' references for such a step. One could make its cell and energy wrong."], "structure": {"cell": {"a": 4.714, "c": 9.179}, "sites": [["Mg", "2a", 0, 0, 0], ["Ta", "4e", 0, 0, 0.3322], ["O", "4f", 0.3103, 0.3103, 0], ["O", "8j", 0.2978, 0.2978, 0.3246]], "relaxed_in": "r²SCAN+D4", "starting_structure": "a measured one from the Crystallography Open Database", "before_relaxation": {"space_group": "P4_2/mnm", "cell": {"a": 4.719, "c": 9.2}, "sites": [["Mg", "2a", 0, 0, 0], ["Ta", "4e", 0, 0, 0.3319], ["O", "4f", 0.308, 0.308, 0], ["O", "8j", 0.297, 0.297, 0.323]]}}, "values": {"volume_Å3_per_atom": 11.33, "density_g_per_cm3": 7.85, "formation_energy_eV_per_atom": -3.18, "band_gap_eV": 3.41, "least_direct_gap_eV": 3.46, "magnetic_order": "none"}, "measured": ["Measured at an unlisted temperature: a = 4.719 Å and c = 9.200 Å (Journal of Solid State Chemistry 142, 263, 1999; COD 2002433). The relaxed volume is 0.4% smaller. In the measured cell, the relaxed fractional coordinates put every atom within 0.02 Å of its measured place."], "notes_on_the_results": {"notes": ["Relaxed MgTa₂O₆: space group P4_2/mnm, 18 atoms in the primitive cell, 11.33 Å³ per atom, 7.85 g/cm³", "Neighbours: Mg has 6 O (2 at 2.07 and 4 at 2.10 Å) [MgO₆ octahedron, angles 80 to 100°]. Ta has 6 O (2 at 1.97 and 4 at 1.99 Å) [TaO₆ octahedron, angles 79 to 97°]. O1 has 2 Ta at 1.99 Å and 1 Mg at 2.07 Å. O2 has 2 Ta at 1.97 and 1.99 Å and 1 Mg at 2.10 Å. The shortest Mg–Ta distance is 3.05 Å and Ta–Ta 3.08 Å.", "Formation energy: −3.180 eV per atom, from hcp Mg (space group P6_3/mmc), bcc Ta (space group Im-3m) and O₂ molecules.", "Magnetism: no moments survive from a start with parallel spins.", "Band gap (r²SCAN+D4): 3.41 eV, indirect, from Γ to a point near k = (0.21, 0, 0). At their nearest, the two edges' k-points lie 0.28 Å⁻¹ apart. The least direct gap is 3.46 eV, at Γ. Here k is in the reciprocal axes of the conventional cell."]}, "run_times": {"this_calculation": ["r²SCAN+D4 single point, 2 runs (18 atoms): 10 s (192 k-points) and 11 s (75 k-points, spin-polarised) on 4 vCPUs.", "r²SCAN+D4 relaxation (18 atoms, 75 k-points, 5 steps): 11 s on 4 vCPUs (AMD EPYC).", "r²SCAN+D4 single point with band energies (18 atoms, 75 k-points, bands at 59 k-points): 6 s on 16 vCPUs (Intel Xeon).", "r²SCAN+D4 single point with band energies, 2 runs (18 atoms, 75 k-points): 6 s (bands at 16 k-points) and 6 s (bands at 7 k-points) on 4 vCPUs (AMD EPYC).", "Together these used 4.5 vCPU-minutes."]}}